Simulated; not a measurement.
{"formula": "Ti2TaNb", "space_group": "F-43m", "property": "orbital make-up of the electronic states", "method": {"name": "r²SCAN, with Löwdin's projections of the states", "program": "our DFT code", "known_error": "In our tests on 61 crystals, our DFT code and VASP agreed within 0.05 eV on a centre and 1 point on a share nine times in ten, but another choice of orbitals often changes a share by 10 to 60% of itself, and typically moves a centre by 0.1 eV, or by 0.3 for an early metal's d and 0.7 for a metal's p."}, "notes": ["Our DFT code projects the states on free atoms' orbitals, made orthogonal by Löwdin's method, and our own script averages over energy, so counts and shares are approximate.", "A shell's centre is the mean energy of the middle 80% of its filled states, over all its element's atoms, and its marks are the means around their 10% and 90% points. Its count includes its share of the bonds, so a formally empty shell has one too.", "Energies are from the Fermi level, and states are counted down to −17 eV. A shell may have gaps between its marks, so its centre is a mean and needn't be a level. Weight in a distant band can pull a mark far out, and the centre too.", "Densities of states are of both spins, and are converged to about 5%, except beside narrow peaks and in dips. Those at the Fermi level are averaged over about 0.1 eV, so beside a steep edge they take in its tail.", "The rest of the states lies in shells that aren't named, such as most elements' outer s, or in no orbital, as between the atoms. Most metals' empty p shells aren't projected on, so their neighbours' counts and shares take in part of that weight.", "These states are calculated without spin–orbit coupling, which would split Ta 5d.", "The remaining notes are on the crystal's structure and ground state.", "r²SCAN can give a metal moments that are too large, or that the real one lacks, and can choose the wrong order."], "values": {"filled_shells": {"Ti 3d": {"electrons_per_atom": 2.8, "centre_eV": -1.25, "lower_mark_eV": -2.9, "upper_mark_eV": -0.2}, "Ta 5d": {"electrons_per_atom": 4.1, "centre_eV": -1.52, "lower_mark_eV": -3.0, "upper_mark_eV": -0.3}, "Nb 4d": {"electrons_per_atom": 4.5, "centre_eV": -1.59, "lower_mark_eV": -3.1, "upper_mark_eV": -0.4}}, "states_at_the_fermi_level_per_eV_per_atom": 1.21, "mean_states_per_eV_per_atom_in_ranges_from_the_fermi_level": {"−1.5 to 0 eV": 1.49, "−0.3 to 0 eV": 1.37, "0 to 0.3 eV": 1.11, "0 to 1.5 eV": 0.93}, "shares_at_the_fermi_level_percent": {"Ti 3d": 43, "Ta 5d": 21, "Nb 4d": 20, "the rest": 16}, "states_at_the_fermi_level_per_eV_per_atom_of_its_element": {"Ti 3d": 1.05, "Ta 5d": 1.01, "Nb 4d": 0.96}}, "structure": {"cell": {"a": 6.569}, "sites": [["Ti", "4a", 0, 0, 0], ["Ti", "4c", 0.25, 0.25, 0.25], ["Ta", "4b", 0.5, 0.5, 0.5], ["Nb", "4d", 0.75, 0.75, 0.75]], "relaxed_in": "r²SCAN", "starting_structure": "a calculated one from the Open Quantum Materials Database"}, "ground_state": {"method": "r²SCAN", "program": "our DFT code", "energy_above_hull_meV_per_atom": 43, "magnetic_order": "ferromagnetic"}, "notes_on_the_results": {"notes": ["Within 1.5 eV of the Fermi level the density of states, per eV and atom and averaged over about 0.1 eV, is highest (2.00) at −1.05 eV. It stays above half of that from −1.33 to +0.68 eV. Within 1.5 eV of the Fermi level it is lowest (0.51) at the upper end of that range."]}, "run_times": {"this_property": ["Our DFT code, r²SCAN single point with density of states (4 atoms, 9×9×9 k-mesh, 17×17×17 k-mesh for the density of states, spin-polarised): 43 s on 4 vCPUs (AMD EPYC)."]}}